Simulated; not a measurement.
{"formula": "Sc2MgIn", "space_group": "Pmmm", "property": "orbital make-up of the electronic states", "method": {"name": "r²SCAN, with Löwdin's projections of the states", "program": "our DFT code", "known_error": "In our tests on 61 crystals, our DFT code and VASP agreed within 0.05 eV on a centre and 1 point on a share nine times in ten, but another choice of orbitals often changes a share by 10 to 60% of itself, and typically moves a centre by 0.1 eV, or by 0.3 for an early metal's d and 0.7 for a metal's p."}, "notes": ["Our DFT code projects the states on free atoms' orbitals, made orthogonal by Löwdin's method, and our own script averages over energy, so counts and shares are approximate.", "A shell's centre is the mean energy of the middle 80% of its filled states, over all its element's atoms, and its marks are the means around their 10% and 90% points. Its count includes its share of the bonds, so a formally empty shell has one too.", "Energies are from the Fermi level, and states are counted down to −17 eV. A shell may have gaps between its marks, so its centre is a mean and needn't be a level. Weight in a distant band can pull a mark far out, and the centre too.", "Densities of states are of both spins, and are converged to about 5%, except beside narrow peaks and in dips. Those at the Fermi level are averaged over about 0.1 eV, so beside a steep edge they take in its tail.", "The rest of the states lies in shells that aren't named, such as most elements' outer s, or in no orbital, as between the atoms. Most metals' empty p shells aren't projected on, so their neighbours' counts and shares take in part of that weight.", "The d shell of Sc is wide enough to take in part of the neighbours' states, so its weight in the filled states and at the Fermi level can be too high.", "These states are calculated without spin–orbit coupling, which would split In 5p."], "caution": "The crystal's structure or ground state is in some doubt; see the notes after the results.", "values": {"filled_shells": {"Sc 3d": {"electrons_per_atom": 2.0, "centre_eV": -1.04, "lower_mark_eV": -3.4, "upper_mark_eV": -0.1}, "In 5s": {"electrons_per_atom": 1.3, "centre_eV": -5.7, "lower_mark_eV": -7.4, "upper_mark_eV": -2.6}, "In 5p": {"electrons_per_atom": 2.8, "centre_eV": -2.15, "lower_mark_eV": -5.0, "upper_mark_eV": -0.5}}, "states_at_the_fermi_level_per_eV_per_atom": 0.74, "mean_states_per_eV_per_atom_in_ranges_from_the_fermi_level": {"−1.5 to 0 eV": 0.79, "−0.3 to 0 eV": 0.96, "0 to 0.3 eV": 0.6, "0 to 1.5 eV": 0.81}, "shares_at_the_fermi_level_percent": {"Sc 3d": 74, "In 5p": 11, "In 5s": 1, "the rest": 14}, "states_at_the_fermi_level_per_eV_per_atom_of_its_element": {"Sc 3d": 1.1, "In 5s": 0.016, "In 5p": 0.34}}, "structure": {"cell": {"a": 3.255, "b": 4.33, "c": 6.437}, "sites": [["Sc", "2q", 0, 0, 0.2561], ["Mg", "1f", 0.5, 0.5, 0], ["In", "1h", 0.5, 0.5, 0.5]], "relaxed_in": "r²SCAN", "starting_structure": "a calculated one from the Alexandria database"}, "ground_state": {"method": "r²SCAN", "program": "our DFT code", "energy_above_hull_meV_per_atom": 43, "magnetic_order": "antiferromagnetic", "kind_of_order_is_decided_in_this_method": false}, "notes_on_the_results": {"notes": ["Within 1.5 eV of the Fermi level the density of states, per eV and atom and averaged over about 0.1 eV, is highest (1.33) at +0.80 eV. Within 1.5 eV of the Fermi level it is lowest (0.52) at +0.55 eV.", "The remaining notes are on the crystal's structure and ground state.", "The crystal lies 43 meV per atom above another structure of this formula, one from OQMD in space group Cmcm.", "The magnetic order is undecided, since the lowest states are too close to rank with confidence. DFT often gives a metal weak moments that the real one lacks, so this one's may not be real."]}, "run_times": {"this_property": ["Our DFT code, r²SCAN single point with density of states (8 atoms, 264 k-points, 1,600-point k-mesh for the density of states, spin-polarised): 46 s on 16 vCPUs (Intel Xeon)."]}}